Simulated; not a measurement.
{"material": "amorphous Al₂Si₂O₇ on GaN", "family": "amorphous insulators on GaN and silicon carbide", "design": {"channel": "GaN", "host": "Si", "guest": "Al", "share": 0.5, "nitrogen": 0}, "what": "one cell of amorphous Al₂Si₂O₇", "formula": "Al22O77Si22", "method": "Quenched from the melt with the learned potential PET-MAD, which also gave the vibrations, and relaxed with its cell in r²SCAN (our DFT code). The gap with vibrations is from one snapshot, so its difference from the gap at rest is noisy. A gap is at Γ. It passes over one filled level for every 20 anions, and up to as many empty ones that are spread over fewer than ten atoms. The optical permittivity is from r²SCAN in VASP.", "check_against_measurements": {"summary": "Barriers for holes were compared with 18 photoemission values from three groups, mostly of simple oxides on GaN. A change of insulator within one group's values was 0.63 eV off, against 1.03 eV for predicting no change, but among the metal oxides alone it was hardly better than predicting no change. Barriers for electrons failed the same check (1.6 eV off, no better than no change), and oxynitrides, the interface's own dipole and the other properties are unchecked.", "properties": {"barrier for holes": {"bar": "missed, with an error in a change of 0.63 eV, where 0.5 was allowed and predicting no change gives 1.03", "least_change_taken_as_resolved": "0.65 eV"}}, "failed": {"barrier for electrons": "an error in a change of 1.63 eV, against a bar of 0.50 and 1.60 for predicting no change"}}, "known_limit": "Against 12 measured cases on GaN and SiC, ten of this method's conduction edges were within about 0.8 eV, as often high as low. MgO's was about 3 eV too low, and that of an oxide of Al and Ti 1.5 eV too high. So a change in the barrier for electrons between insulators was no better than predicting none.", "caveats": ["By our own rule, a cell is partly crystallised if its cations' strongest Bragg peak is over half a perfect crystal's. Glassy ones have 0.15 to 0.4 of it, and some lie between.", "The hybrid's gaps of these glasses can miss those of real films by about 2 eV either way. Silica's is 9.9 eV against a measured 8.9 (Afanas'ev and Stesmans, 2000), and MgO's barriers on GaN are 2.3 eV for holes and 0.1 for electrons, against a measured 1.2 and 2.8 (Supardan and colleagues, 2019)."], "quench_ps": 13.8, "partly_crystallised": false, "density_g_cm3": 2.424, "optical_permittivity_zz": 2.271, "gap_ev": {"r2scan": 4.987, "hse06": 6.086, "dielectric_dependent_pbe0": 8.791, "dielectric_dependent_pbe0_with_vibrations": 8.615}, "cations": {"Al": {"anions_around": 4.136, "median_bond_angstrom": 1.774}, "Si": {"anions_around": 4.0, "median_bond_angstrom": 1.614}}, "largest_force_left_ev_angstrom": 0.031, "structure_from_learned_potential": {"lattice_angstrom": [[11.835, 0.0, 0.0], [0.0, 11.835, 0.0], [0.0, 0.0, 11.835]], "sites_fractional": [["O", 0.2034, 0.8318, 0.4268], ["Al", 0.1218, 0.5849, 0.9437], ["Si", 0.2019, 0.4149, 0.7767], ["Al", 0.204, 0.965, 0.8358], ["Si", 0.6311, 0.5346, 0.9883], ["O", 0.2128, 0.0861, 0.7402], ["O", 0.299, 0.1929, 0.9212], ["O", 0.9121, 0.8171, 0.3924], ["O", 0.6953, 0.1142, 0.4222], ["Si", 0.204, 0.6939, 0.4242], ["O", 0.2797, 0.0258, 0.5108], ["Si", 0.0175, 0.2909, 0.5224], ["O", 0.3298, 0.9777, 0.9071], ["O", 0.4476, 0.7523, 0.6289], ["Si", 0.7987, 0.2539, 0.9336], ["Al", 0.6946, 0.3249, 0.6924], ["O", 0.8249, 0.6384, 0.841], ["Al", 0.5357, 0.6319, 0.3028], ["O", 0.9564, 0.0139, 0.7561], ["Si", 0.4244, 0.6442, 0.5478], ["O", 0.9269, 0.5512, 0.6134], ["O", 0.3571, 0.2127, 0.6219], ["O", 0.7037, 0.0473, 0.719], ["O", 0.6431, 0.5121, 0.2837], ["O", 0.2448, 0.6548, 0.3018], ["O", 0.8635, 0.578, 0.3883], ["Si", 0.843, 0.9312, 0.4027], ["O", 0.449, 0.5559, 0.2167], ["Si", 0.5276, 0.4478, 0.1978], ["O", 0.4732, 0.9414, 0.3788], ["O", 0.7677, 0.3866, 0.4175], ["O", 0.7394, 0.227, 0.5866], ["Si", 0.6174, 0.0854, 0.0358], ["O", 0.9338, 0.7947, 0.6995], ["O", 0.2545, 0.3328, 0.3121], ["O", 0.6269, 0.6511, 0.0641], ["O", 0.0995, 0.0831, 0.9087], ["O", 0.538, 0.2972, 0.6737], ["Al", 0.1153, 0.3628, 0.2933], ["Si", 0.661, 0.9569, 0.809], ["O", 0.5276, 0.0865, 0.576], ["O", 0.6617, 0.7025, 0.6852], ["Si", 0.5715, 0.8057, 0.643], ["Al", 0.7776, 0.2418, 0.4353], ["Si", 0.1862, 0.1767, 0.8475], ["O", 0.0912, 0.4748, 0.1998], ["Al", 0.7978, 0.7407, 0.747], ["Al", 0.6922, 0.0815, 0.5734], ["Si", 0.1645, 0.958, 0.4577], ["O", 0.8871, 0.0301, 0.3139], ["O", 0.7289, 0.3131, 0.8343], ["O", 0.1153, 0.0385, 0.3588], ["O", 0.6054, 0.7568, 0.2573], ["Al", 0.953, 0.9366, 0.6348], ["O", 0.4697, 0.1157, 0.7968], ["O", 0.577, 0.5514, 0.8659], ["Si", 0.8696, 0.5321, 0.9082], ["Al", 0.9833, 0.5429, 0.4802], ["O", 0.6269, 0.8561, 0.5305], ["O", 0.8387, 0.9718, 0.5363], ["O", 0.4823, 0.1135, 0.0207], ["O", 0.1845, 0.6495, 0.0548], ["Al", 0.0005, 0.1257, 0.3355], ["Al", 0.1598, 0.6193, 0.1914], ["O", 0.7996, 0.6647, 0.2093], ["Al", 0.8399, 0.8739, 0.9686], ["Al", 0.4263, 0.0553, 0.4518], ["O", 0.3223, 0.4069, 0.7204], ["O", 0.7015, 0.1849, 0.0016], ["O", 0.902, 0.1934, 0.8646], ["O", 0.1317, 0.2244, 0.5421], ["O", 0.4789, 0.3387, 0.2585], ["O", 0.9336, 0.2059, 0.4507], ["Si", 0.976, 0.455, 0.6946], ["O", 0.2922, 0.6407, 0.5179], ["Si", 0.6984, 0.7333, 0.1471], ["Al", 0.9076, 0.702, 0.3066], ["O", 0.5728, 0.4367, 0.0703], ["O", 0.8714, 0.3067, 0.0389], ["O", 0.6347, 0.9892, 0.9376], ["O", 0.0412, 0.4022, 0.4345], ["O", 0.9718, 0.5501, 0.0031], ["Al", 0.2325, 0.1391, 0.6001], ["O", 0.9615, 0.8046, 0.9268], ["Al", 0.4201, 0.3888, 0.6143], ["Al", 0.8803, 0.2921, 0.1815], ["O", 0.4074, 0.3878, 0.4681], ["Al", 0.9597, 0.5376, 0.1507], ["O", 0.9493, 0.3343, 0.6304], ["Al", 0.5905, 0.8604, 0.3828], ["O", 0.0131, 0.6651, 0.2131], ["O", 0.8922, 0.0099, 0.979], ["O", 0.0778, 0.6465, 0.447], ["O", 0.7604, 0.86, 0.8327], ["Si", 0.7767, 0.4834, 0.327], ["O", 0.1333, 0.8538, 0.7868], ["O", 0.477, 0.5392, 0.6254], ["Si", 0.9558, 0.0714, 0.8773], ["O", 0.7873, 0.2179, 0.2671], ["O", 0.1123, 0.4667, 0.686], ["O", 0.0757, 0.9584, 0.5601], ["O", 0.6455, 0.0482, 0.162], ["Si", 0.0269, 0.7733, 0.8128], ["O", 0.7553, 0.8351, 0.0815], ["O", 0.4014, 0.1787, 0.383], ["O", 0.5035, 0.6679, 0.4379], ["Al", 0.6039, 0.5585, 0.7203], ["O", 0.0179, 0.2504, 0.2465], ["O", 0.1401, 0.2887, 0.7955], ["Al", 0.7292, 0.0755, 0.2783], ["O", 0.5586, 0.8883, 0.7497], ["O", 0.9256, 0.4445, 0.8202], ["O", 0.7631, 0.4953, 0.985], ["Si", 0.4766, 0.1723, 0.6735], ["O", 0.7208, 0.9217, 0.3395], ["Si", 0.3815, 0.3095, 0.3585], ["Si", 0.3989, 0.0957, 0.9152], ["O", 0.1986, 0.4715, 0.8978], ["O", 0.0701, 0.6471, 0.8206], ["O", 0.8591, 0.4427, 0.2187], ["O", 0.6958, 0.4659, 0.6637]]}, "structure_after_r2scan": {"lattice_angstrom": [[11.637, -0.06, -0.058], [-0.06, 12.477, 0.11], [-0.058, 0.11, 11.529]], "sites_fractional": [["O", 0.1894, 0.8333, 0.4356], ["Al", 0.1326, 0.5822, 0.9419], ["Si", 0.2006, 0.4058, 0.7837], ["Al", 0.1975, 0.9744, 0.8503], ["Si", 0.6309, 0.5437, 0.99], ["O", 0.2045, 0.0878, 0.7492], ["O", 0.299, 0.1906, 0.9291], ["O", 0.9249, 0.8193, 0.3569], ["O", 0.7002, 0.1114, 0.4268], ["Si", 0.1936, 0.7016, 0.4293], ["O", 0.2885, 0.0268, 0.499], ["Si", 0.0138, 0.2871, 0.5229], ["O", 0.3281, 0.9855, 0.9186], ["O", 0.4462, 0.7463, 0.6356], ["Si", 0.7985, 0.2521, 0.9289], ["Al", 0.6823, 0.3323, 0.6885], ["O", 0.8338, 0.6352, 0.8302], ["Al", 0.5296, 0.6371, 0.3033], ["O", 0.96, 0.0138, 0.7587], ["Si", 0.413, 0.6451, 0.5552], ["O", 0.9248, 0.5352, 0.6083], ["O", 0.3372, 0.202, 0.622], ["O", 0.7121, 0.041, 0.7091], ["O", 0.6411, 0.5178, 0.285], ["O", 0.2428, 0.6684, 0.3066], ["O", 0.8643, 0.57, 0.3833], ["Si", 0.859, 0.9253, 0.3884], ["O", 0.4433, 0.5596, 0.2174], ["Si", 0.5245, 0.4587, 0.2005], ["O", 0.4837, 0.9582, 0.3718], ["O", 0.7644, 0.3818, 0.4105], ["O", 0.7259, 0.2383, 0.5839], ["Si", 0.6229, 0.0808, 0.0317], ["O", 0.9446, 0.7985, 0.7042], ["O", 0.2558, 0.3259, 0.3154], ["O", 0.6235, 0.655, 0.0632], ["O", 0.0961, 0.0868, 0.9214], ["O", 0.5255, 0.2973, 0.6755], ["Al", 0.1171, 0.359, 0.2943], ["Si", 0.6651, 0.9543, 0.8011], ["O", 0.5206, 0.0983, 0.578], ["O", 0.6652, 0.7037, 0.686], ["Si", 0.5724, 0.7994, 0.6384], ["Al", 0.7715, 0.2428, 0.4292], ["Si", 0.1832, 0.1768, 0.8541], ["O", 0.0998, 0.4719, 0.204], ["Al", 0.8038, 0.7452, 0.7496], ["Al", 0.6765, 0.1032, 0.5781], ["Si", 0.1704, 0.9594, 0.4563], ["O", 0.8911, 0.0349, 0.3071], ["O", 0.729, 0.3144, 0.8295], ["O", 0.1108, 0.0354, 0.3587], ["O", 0.5993, 0.7594, 0.2579], ["Al", 0.9698, 0.9355, 0.6392], ["O", 0.467, 0.12, 0.7991], ["O", 0.5774, 0.5587, 0.8636], ["Si", 0.872, 0.5336, 0.9049], ["Al", 0.986, 0.5337, 0.4752], ["O", 0.6229, 0.8377, 0.5174], ["O", 0.8713, 0.9487, 0.5247], ["O", 0.487, 0.1107, 0.0265], ["O", 0.1997, 0.6395, 0.0556], ["Al", 0.0014, 0.1292, 0.3378], ["Al", 0.1664, 0.6144, 0.1943], ["O", 0.7955, 0.6698, 0.2107], ["Al", 0.8423, 0.8728, 0.9715], ["Al", 0.4315, 0.0647, 0.4435], ["O", 0.3219, 0.3963, 0.7258], ["O", 0.7035, 0.1794, 0.9952], ["O", 0.899, 0.1856, 0.8648], ["O", 0.1247, 0.2156, 0.5369], ["O", 0.4794, 0.3509, 0.2586], ["O", 0.9266, 0.2074, 0.4501], ["Si", 0.9728, 0.4445, 0.6938], ["O", 0.2765, 0.6494, 0.5313], ["Si", 0.695, 0.7355, 0.1469], ["Al", 0.9134, 0.6941, 0.3027], ["O", 0.5709, 0.4491, 0.0708], ["O", 0.8689, 0.3087, 0.0347], ["O", 0.6353, 0.9916, 0.9292], ["O", 0.0413, 0.3971, 0.4353], ["O", 0.9803, 0.5462, 0.9981], ["Al", 0.2169, 0.1207, 0.5976], ["O", 0.9595, 0.7964, 0.9356], ["Al", 0.4229, 0.3996, 0.6194], ["Al", 0.8763, 0.2938, 0.1816], ["O", 0.4094, 0.3855, 0.4722], ["Al", 0.9672, 0.5267, 0.1482], ["O", 0.9477, 0.3277, 0.6344], ["Al", 0.5936, 0.8703, 0.3716], ["O", 0.015, 0.6492, 0.2072], ["O", 0.8925, 0.0028, 0.9819], ["O", 0.0661, 0.6476, 0.4429], ["O", 0.7632, 0.86, 0.8305], ["Si", 0.775, 0.4805, 0.3245], ["O", 0.1364, 0.8613, 0.8048], ["O", 0.466, 0.5437, 0.6332], ["Si", 0.9532, 0.07, 0.8807], ["O", 0.7828, 0.2167, 0.2655], ["O", 0.1112, 0.4583, 0.6897], ["O", 0.1019, 0.978, 0.5771], ["O", 0.6556, 0.0432, 0.1597], ["Si", 0.0354, 0.7741, 0.8231], ["O", 0.7478, 0.8353, 0.0791], ["O", 0.4163, 0.1872, 0.3791], ["O", 0.4874, 0.6575, 0.4398], ["Al", 0.6046, 0.565, 0.7168], ["O", 0.0176, 0.2526, 0.2474], ["O", 0.1366, 0.2865, 0.807], ["Al", 0.7357, 0.0741, 0.2805], ["O", 0.563, 0.8877, 0.7378], ["O", 0.9191, 0.4424, 0.821], ["O", 0.7648, 0.5058, 0.9879], ["Si", 0.4604, 0.1786, 0.6737], ["O", 0.7281, 0.9253, 0.3362], ["Si", 0.3867, 0.3108, 0.3608], ["Si", 0.3982, 0.0978, 0.9212], ["O", 0.1974, 0.4662, 0.9029], ["O", 0.0858, 0.6566, 0.8222], ["O", 0.8582, 0.4402, 0.2141], ["O", 0.6798, 0.466, 0.6566]]}, "run_times": ["r²SCAN and HSE06 on the channel's crystal in our DFT code (4 atoms): 11 s on 16 vCPUs (Intel Xeon).", "melt, quench and vibrations of the glass with PET-MAD, 6 runs (121 atoms): 1,973 to 2,787 s each on 4 vCPUs (AMD EPYC).", "r²SCAN relaxation of the glass in our DFT code, 6 runs (121 atoms): 88 to 274 s each on 16 vCPUs (AMD EPYC).", "levels of the glass in our DFT code, once with HSE06 and twice with dielectric-dependent PBE0, 6 runs (121 atoms): 221 to 248 s each on 16 vCPUs (AMD EPYC).", "melt and quench of the insulator on the channel with PET-MAD, 10 runs (298 atoms): 696 to 2,101 s each on 16 vCPUs (AMD EPYC, Intel Xeon).", "r²SCAN relaxation of the stack in our DFT code, 10 runs (388 atoms): 343 to 604 s each on 16 vCPUs (AMD EPYC, Intel Xeon)."]}